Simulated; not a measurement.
{"material": "amorphous Y₁O₀.₉₁N₀.₃₉ on Ga₂AsP", "family": "amorphous insulators on silicon, germanium and other cubic channels", "design": {"channel": "Ga2AsP", "host": "Y", "guest": null, "share": 0.2, "nitrogen": 0.3}, "what": "one periodic stack of amorphous Y₁O₀.₉₁N₀.₃₉ and Ga₂AsP(001), with two interfaces", "formula": "Ga48Y54As20N24O57P20", "method": "A stack is periodic, with two abrupt interfaces on Ga₂AsP(001), and has no native oxide, interlayer, hydrogen or fixed charge. Both of the channel's faces end in Ga. The insulator has just enough extra anions to take the electrons of the faces' cut bonds. The channel is an unstrained, ordered cell of eight atoms, and not a random alloy. The insulator was melted and quenched between the faces by the learned potential PET-MAD, with every mass set to 25 u, under restraints that keep the channel whole, its back bonds free of anions, the anions apart and the film unpolarised. Then r²SCAN relaxed it for up to about eight steps at one k-point, with the channel's inner planes held, and lined up the two sides by the potentials at their atoms. The insulator's edges are medians over 6 cells of the glass alone, which PET-MAD quenched and r²SCAN relaxed. They are from PBE0 with 1/ε∞ of exact exchange, in one snapshot of PET-MAD's zero-point and 300 K vibrations. The channel's edges are HSE06's at r²SCAN's lattice, with the valence edge raised as spin–orbit coupling raises r²SCAN's. The code is our DFT code, but for the channel's lattice and spin–orbit shift and the glass's ε∞, which are VASP's.", "check_against_measurements": {"summary": "This method failed its check, against internal photoemission from one group on 12 channels and photoemission from seven groups on silicon. Between channels, a change in the insulator's conduction edge over the channel's valence edge was 0.68 eV off (root mean square), where 0.5 was allowed and predicting no change gives 0.70. A change of insulator was 0.69 eV off for electrons, against 0.64, and 0.87 for holes, against 0.92. Without silica, both were about twice as far off as predicting no change. Against internal photoemission, the conduction edges of insulators other than silica lay 0.5 eV too low on silicon, on average, and 0.5 eV too high on germanium. Barriers for holes were 0.7 eV too high on average, and Al₂O₃'s and HfO₂'s on silicon 0.9 to 2.3 eV too high. Nine of the alloy channels weren't compared, SiGe among them. The channel's gap, which the barrier for electrons subtracts, is unchecked, as are the density, the permittivity and the bonds.", "properties": {}}, "caveats": ["The potential feels no long-range field, and it sets where the ions near the interface end up, and so the interface's dipole. Melting eight pairs again in r²SCAN moved their mean barriers by up to 0.7 eV, and the standard errors leave that out.", "A stack has a gap if r²SCAN gives it over 0.3 eV at its one k-point. The others are averaged in, and the mean is unsound if they are the majority.", "By our own rule, a cell is partly crystallised if its cations' strongest Bragg peak is over half a perfect crystal's. Glassy ones have 0.15 to 0.4 of it, and some lie between.", "The hybrid's gaps of these glasses can miss those of real films by about 2 eV either way. Silica's is 9.9 eV against a measured 8.9 (Afanas'ev and Stesmans, 2000)."], "this_stack": {"electron_barrier_ev": 0.794, "hole_barrier_ev": 0.831, "r2scan_gap_at_one_k_point_ev": 1.371}, "mean_of_all_stacks": {"electron_barrier_ev": 0.742, "hole_barrier_ev": 0.884, "percent_with_a_gap": 100.0}, "partly_crystallised": false, "strongest_bragg_peak_of_the_cations": 0.223, "mean_atom_of_the_channel_faces": {"bonds_to_insulator_anions": 1.875, "bonds_to_insulator_cations": 0.0, "bonds_along_the_face": 0.0, "share_with_under_four_bonds": 0.125}, "largest_force_left_ev_angstrom": 0.286, "quench_ps": 13.8, "structure_from_learned_potential": {"lattice_angstrom": [[11.115, 0.0, 0.0], [0.0, 11.115, 0.0], [0.0, 0.0, 32.953]], "sites_fractional": [["Ga", 0.9771, 0.9855, 0.4295], ["Ga", 0.1977, 0.2059, 0.4235], ["Ga", 0.9667, 0.4718, 0.4106], ["Ga", 0.2602, 0.7577, 0.4178], ["Ga", 0.4689, 0.9532, 0.4317], ["Ga", 0.7727, 0.2862, 0.4258], ["Ga", 0.5415, 0.543, 0.4245], ["Ga", 0.7555, 0.7661, 0.4239], ["P", 0.1233, 0.3675, 0.3799], ["As", 0.3722, 0.1181, 0.386], ["P", 0.1205, 0.8801, 0.3814], ["As", 0.3822, 0.6214, 0.3789], ["P", 0.63, 0.3849, 0.3817], ["As", 0.8657, 0.124, 0.3843], ["P", 0.6211, 0.8814, 0.383], ["As", 0.8743, 0.6361, 0.3779], ["Ga", 0.997, 0.2416, 0.3379], ["Ga", 0.2443, 0.0008, 0.3385], ["Ga", 0.0104, 0.7547, 0.337], ["Ga", 0.2474, 0.4986, 0.3373], ["Ga", 0.5038, 0.2517, 0.3397], ["Ga", 0.7411, 0.0034, 0.3392], ["Ga", 0.5076, 0.7531, 0.3379], ["Ga", 0.7466, 0.5029, 0.3364], ["P", 0.125, 0.125, 0.2951], ["As", 0.375, 0.375, 0.2951], ["P", 0.125, 0.625, 0.2951], ["As", 0.375, 0.875, 0.2951], ["P", 0.625, 0.125, 0.2951], ["As", 0.875, 0.375, 0.2951], ["P", 0.625, 0.625, 0.2951], ["As", 0.875, 0.875, 0.2951], ["Ga", 0.0044, 0.0, 0.253], ["Ga", 0.2456, 0.25, 0.253], ["Ga", 0.0044, 0.5, 0.253], ["Ga", 0.2456, 0.75, 0.253], ["Ga", 0.5044, 0.0, 0.253], ["Ga", 0.7456, 0.25, 0.253], ["Ga", 0.5044, 0.5, 0.253], ["Ga", 0.7456, 0.75, 0.253], ["P", 0.125, 0.375, 0.2108], ["As", 0.375, 0.125, 0.2108], ["P", 0.125, 0.875, 0.2108], ["As", 0.375, 0.625, 0.2108], ["P", 0.625, 0.375, 0.2108], ["As", 0.875, 0.125, 0.2108], ["P", 0.625, 0.875, 0.2108], ["As", 0.875, 0.625, 0.2108], ["Ga", 0.0044, 0.25, 0.1687], ["Ga", 0.2456, 0.0, 0.1687], ["Ga", 0.0044, 0.75, 0.1687], ["Ga", 0.2456, 0.5, 0.1687], ["Ga", 0.5044, 0.25, 0.1687], ["Ga", 0.7456, 0.0, 0.1687], ["Ga", 0.5044, 0.75, 0.1687], ["Ga", 0.7456, 0.5, 0.1687], ["P", 0.125, 0.125, 0.1265], ["As", 0.375, 0.375, 0.1265], ["P", 0.125, 0.625, 0.1265], ["As", 0.375, 0.875, 0.1265], ["P", 0.625, 0.125, 0.1265], ["As", 0.875, 0.375, 0.1265], ["P", 0.625, 0.625, 0.1265], ["As", 0.875, 0.875, 0.1265], ["Ga", 0.0081, 0.0013, 0.0837], ["Ga", 0.2456, 0.249, 0.0852], ["Ga", 0.9982, 0.5079, 0.0823], ["Ga", 0.2503, 0.7436, 0.0842], ["Ga", 0.5084, 0.9983, 0.0863], ["Ga", 0.7552, 0.2425, 0.084], ["Ga", 0.5118, 0.494, 0.0831], ["Ga", 0.7498, 0.743, 0.0825], ["P", 0.1278, 0.3793, 0.0424], ["As", 0.3814, 0.1242, 0.0437], ["P", 0.1276, 0.8703, 0.0437], ["As", 0.3942, 0.6317, 0.0398], ["P", 0.6329, 0.3558, 0.0405], ["As", 0.8947, 0.1339, 0.0377], ["P", 0.633, 0.8807, 0.0447], ["As", 0.8722, 0.6248, 0.0326], ["Ga", 0.9994, 0.2929, 0.9926], ["Ga", 0.2699, 0.9789, 0.0062], ["Ga", 0.9961, 0.7861, 0.9938], ["Ga", 0.2811, 0.4769, 0.0077], ["Ga", 0.5426, 0.1958, 0.0001], ["Ga", 0.7704, 0.9864, 0.0019], ["Ga", 0.5083, 0.7902, 0.9959], ["Ga", 0.7579, 0.4606, 0.9936], ["O", 0.0695, 0.2922, 0.6431], ["N", 0.281, 0.1328, 0.6479], ["Y", 0.8381, 0.0425, 0.733], ["Y", 0.0299, 0.4926, 0.6696], ["Y", 0.9511, 0.7251, 0.7498], ["Y", 0.7198, 0.214, 0.5389], ["Y", 0.4786, 0.6847, 0.5004], ["N", 0.1408, 0.6986, 0.6091], ["Y", 0.0174, 0.7182, 0.484], ["O", 0.0778, 0.2499, 0.9442], ["Y", 0.6224, 0.2433, 0.6578], ["Y", 0.7029, 0.5371, 0.8389], ["O", 0.4949, 0.1824, 0.7895], ["O", 0.4318, 0.89, 0.7789], ["N", 0.0116, 0.216, 0.5485], ["N", 0.7603, 0.7732, 0.6114], ["O", 0.5915, 0.1368, 0.8737], ["N", 0.0554, 0.9799, 0.6016], ["O", 0.1006, 0.7354, 0.9524], ["Y", 0.4851, 0.0306, 0.5494], ["Y", 0.0483, 0.0175, 0.8278], ["O", 0.534, 0.5461, 0.8743], ["Y", 0.2046, 0.8617, 0.5751], ["O", 0.9881, 0.4366, 0.7315], ["Y", 0.7342, 0.7856, 0.6848], ["O", 0.8327, 0.2475, 0.7657], ["O", 0.7133, 0.8949, 0.8848], ["Y", 0.1896, 0.1775, 0.5882], ["O", 0.0857, 0.9585, 0.8902], ["O", 0.8538, 0.661, 0.5202], ["O", 0.3397, 0.4963, 0.8171], ["O", 0.401, 0.9447, 0.8856], ["Y", 0.7156, 0.4927, 0.4925], ["Y", 0.3075, 0.3337, 0.6586], ["O", 0.326, 0.5801, 0.534], ["O", 0.2044, 0.0435, 0.959], ["O", 0.704, 0.0295, 0.7901], ["O", 0.8763, 0.9475, 0.6708], ["N", 0.5852, 0.7485, 0.9481], ["O", 0.792, 0.8447, 0.7475], ["O", 0.4579, 0.6125, 0.6317], ["O", 0.164, 0.6456, 0.4461], ["N", 0.5488, 0.8674, 0.696], ["N", 0.6026, 0.594, 0.551], ["Y", 0.9972, 0.6498, 0.8375], ["Y", 0.414, 0.6576, 0.8401], ["N", 0.0867, 0.1065, 0.4562], ["Y", 0.9513, 0.3234, 0.8885], ["Y", 0.55, 0.0255, 0.7465], ["O", 0.6799, 0.2731, 0.4743], ["O", 0.8292, 0.654, 0.874], ["Y", 0.2488, 0.872, 0.9191], ["O", 0.5469, 0.8457, 0.5339], ["Y", 0.267, 0.4994, 0.4747], ["Y", 0.3923, 0.0805, 0.8378], ["Y", 0.2248, 0.5393, 0.7501], ["O", 0.6767, 0.6195, 0.7153], ["Y", 0.9968, 0.0494, 0.9385], ["Y", 0.155, 0.5274, 0.5725], ["O", 0.9381, 0.6791, 0.6853], ["Y", 0.2865, 0.695, 0.6572], ["O", 0.4642, 0.3259, 0.7053], ["Y", 0.9765, 0.799, 0.6326], ["O", 0.759, 0.2007, 0.6092], ["O", 0.763, 0.3515, 0.8654], ["O", 0.2561, 0.2974, 0.4701], ["N", 0.4815, 0.4725, 0.4742], ["Y", 0.0405, 0.3045, 0.4906], ["Y", 0.7887, 0.4405, 0.7411], ["Y", 0.4484, 0.3757, 0.7689], ["Y", 0.7986, 0.5877, 0.5781], ["N", 0.2338, 0.8822, 0.6886], ["O", 0.3124, 0.6834, 0.8984], ["Y", 0.5381, 0.5081, 0.6818], ["N", 0.0403, 0.0647, 0.7435], ["O", 0.858, 0.162, 0.9131], ["Y", 0.7454, 0.8528, 0.8199], ["Y", 0.7408, 0.8327, 0.514], ["N", 0.8814, 0.8942, 0.9693], ["Y", 0.6877, 0.2197, 0.8146], ["O", 0.2711, 0.3702, 0.5884], ["O", 0.3034, 0.2251, 0.8738], ["O", 0.6391, 0.4068, 0.789], ["N", 0.7745, 0.0118, 0.5442], ["N", 0.1105, 0.8668, 0.5136], ["Y", 0.1128, 0.0404, 0.675], ["Y", 0.0346, 0.2593, 0.763], ["Y", 0.7743, 0.7609, 0.9258], ["O", 0.0975, 0.4876, 0.5097], ["Y", 0.4782, 0.2633, 0.4731], ["O", 0.8637, 0.5893, 0.7917], ["N", 0.6479, 0.6628, 0.4554], ["Y", 0.2364, 0.8798, 0.7584], ["N", 0.0794, 0.4862, 0.8725], ["N", 0.308, 0.4455, 0.9543], ["N", 0.3637, 0.8371, 0.4553], ["O", 0.039, 0.2309, 0.8337], ["O", 0.6519, 0.4528, 0.9502], ["O", 0.3812, 0.8471, 0.606], ["Y", 0.4094, 0.9707, 0.6556], ["Y", 0.9786, 0.0189, 0.5377], ["Y", 0.4617, 0.444, 0.5693], ["O", 0.4836, 0.2231, 0.9489], ["O", 0.67, 0.1086, 0.7022], ["O", 0.6549, 0.085, 0.9733], ["O", 0.7182, 0.3961, 0.6808], ["N", 0.136, 0.7064, 0.7781], ["O", 0.8826, 0.3816, 0.9667], ["Y", 0.9222, 0.3072, 0.6002], ["O", 0.6035, 0.7056, 0.8139], ["Y", 0.1726, 0.5711, 0.9242], ["O", 0.9636, 0.5016, 0.6037], ["Y", 0.21, 0.3623, 0.8384], ["Y", 0.2422, 0.986, 0.4833], ["Y", 0.2874, 0.2354, 0.9382], ["Y", 0.4963, 0.5635, 0.9361], ["Y", 0.5349, 0.7281, 0.7494], ["O", 0.7862, 0.3969, 0.5493], ["O", 0.4673, 0.0583, 0.4784], ["O", 0.2891, 0.0439, 0.5467], ["N", 0.2189, 0.5141, 0.6808], ["Y", 0.677, 0.2557, 0.9188], ["O", 0.2207, 0.3408, 0.7718], ["O", 0.9412, 0.8465, 0.8185], ["Y", 0.5661, 0.9761, 0.9169], ["N", 0.8756, 0.8599, 0.4571], ["O", 0.3778, 0.8833, 0.9766], ["O", 0.496, 0.3682, 0.628], ["Y", 0.5534, 0.7465, 0.5965], ["O", 0.5197, 0.2433, 0.539], ["O", 0.5618, 0.0353, 0.6115], ["N", 0.4215, 0.5735, 0.7383], ["N", 0.8842, 0.3955, 0.4521], ["Y", 0.7565, 0.9987, 0.6138], ["O", 0.2281, 0.0054, 0.8119]]}, "structure_after_r2scan": {"lattice_angstrom": [[11.115, 0.0, 0.0], [0.0, 11.115, 0.0], [0.0, 0.0, 32.953]], "sites_fractional": [["Ga", 0.9753, 0.9822, 0.4303], ["Ga", 0.1935, 0.206, 0.4242], ["Ga", 0.9661, 0.4703, 0.4112], ["Ga", 0.2584, 0.7543, 0.4178], ["Ga", 0.4662, 0.9516, 0.432], ["Ga", 0.7688, 0.2858, 0.4264], ["Ga", 0.5396, 0.5393, 0.4247], ["Ga", 0.7543, 0.7638, 0.4258], ["P", 0.1212, 0.3653, 0.3793], ["As", 0.3685, 0.1167, 0.3862], ["P", 0.119, 0.8784, 0.3815], ["As", 0.382, 0.6202, 0.3783], ["P", 0.6295, 0.3841, 0.3813], ["As", 0.8635, 0.1224, 0.385], ["P", 0.6203, 0.8794, 0.3837], ["As", 0.8727, 0.6351, 0.3782], ["Ga", 0.995, 0.2397, 0.3384], ["Ga", 0.2424, 0.9996, 0.3389], ["Ga", 0.0095, 0.7528, 0.3374], ["Ga", 0.2461, 0.4973, 0.3379], ["Ga", 0.5025, 0.2503, 0.3409], ["Ga", 0.7394, 0.0022, 0.3397], ["Ga", 0.5078, 0.7526, 0.3384], ["Ga", 0.7457, 0.5021, 0.3368], ["P", 0.125, 0.125, 0.2951], ["As", 0.375, 0.375, 0.2951], ["P", 0.125, 0.625, 0.2951], ["As", 0.375, 0.875, 0.2951], ["P", 0.625, 0.125, 0.2951], ["As", 0.875, 0.375, 0.2951], ["P", 0.625, 0.625, 0.2951], ["As", 0.875, 0.875, 0.2951], ["Ga", 0.0044, 0.0, 0.253], ["Ga", 0.2456, 0.25, 0.253], ["Ga", 0.0044, 0.5, 0.253], ["Ga", 0.2456, 0.75, 0.253], ["Ga", 0.5044, 0.0, 0.253], ["Ga", 0.7456, 0.25, 0.253], ["Ga", 0.5044, 0.5, 0.253], ["Ga", 0.7456, 0.75, 0.253], ["P", 0.125, 0.375, 0.2108], ["As", 0.375, 0.125, 0.2108], ["P", 0.125, 0.875, 0.2108], ["As", 0.375, 0.625, 0.2108], ["P", 0.625, 0.375, 0.2108], ["As", 0.875, 0.125, 0.2108], ["P", 0.625, 0.875, 0.2108], ["As", 0.875, 0.625, 0.2108], ["Ga", 0.0044, 0.25, 0.1687], ["Ga", 0.2456, 0.0, 0.1687], ["Ga", 0.0044, 0.75, 0.1687], ["Ga", 0.2456, 0.5, 0.1687], ["Ga", 0.5044, 0.25, 0.1687], ["Ga", 0.7456, 0.0, 0.1687], ["Ga", 0.5044, 0.75, 0.1687], ["Ga", 0.7456, 0.5, 0.1687], ["P", 0.125, 0.125, 0.1265], ["As", 0.375, 0.375, 0.1265], ["P", 0.125, 0.625, 0.1265], ["As", 0.375, 0.875, 0.1265], ["P", 0.625, 0.125, 0.1265], ["As", 0.875, 0.375, 0.1265], ["P", 0.625, 0.625, 0.1265], ["As", 0.875, 0.875, 0.1265], ["Ga", 0.0061, 0.0035, 0.0835], ["Ga", 0.2436, 0.2508, 0.085], ["Ga", 0.9969, 0.5091, 0.0821], ["Ga", 0.2463, 0.7467, 0.0842], ["Ga", 0.5068, 0.9998, 0.0863], ["Ga", 0.7519, 0.2451, 0.0839], ["Ga", 0.5097, 0.4959, 0.0832], ["Ga", 0.7473, 0.745, 0.0821], ["P", 0.1244, 0.3799, 0.0418], ["As", 0.3767, 0.1241, 0.0438], ["P", 0.1227, 0.8715, 0.0429], ["As", 0.3912, 0.636, 0.0401], ["P", 0.6283, 0.3587, 0.0406], ["As", 0.8905, 0.1363, 0.0375], ["P", 0.6291, 0.8825, 0.0441], ["As", 0.8694, 0.6269, 0.032], ["Ga", 0.9913, 0.2956, 0.9922], ["Ga", 0.264, 0.9814, 0.0051], ["Ga", 0.9877, 0.7912, 0.9928], ["Ga", 0.2737, 0.4856, 0.0071], ["Ga", 0.5348, 0.2011, 0.0003], ["Ga", 0.7643, 0.9914, 0.0014], ["Ga", 0.5007, 0.7917, 0.9958], ["Ga", 0.7514, 0.464, 0.9933], ["O", 0.0654, 0.2802, 0.6473], ["N", 0.286, 0.13, 0.6473], ["Y", 0.8208, 0.0364, 0.7321], ["Y", 0.0234, 0.4885, 0.6706], ["Y", 0.9375, 0.7332, 0.7501], ["Y", 0.7148, 0.21, 0.5405], ["Y", 0.4832, 0.6822, 0.5019], ["N", 0.1448, 0.7013, 0.609], ["Y", 0.0172, 0.7133, 0.4846], ["O", 0.0676, 0.2536, 0.9435], ["Y", 0.6124, 0.2316, 0.6555], ["Y", 0.6963, 0.5448, 0.8377], ["O", 0.4822, 0.2011, 0.7952], ["O", 0.4243, 0.8976, 0.7618], ["N", 0.0206, 0.2165, 0.5495], ["N", 0.7703, 0.7707, 0.6075], ["O", 0.5798, 0.1439, 0.8755], ["N", 0.0555, 0.9808, 0.6029], ["O", 0.0909, 0.7415, 0.9507], ["Y", 0.4789, 0.0205, 0.5523], ["Y", 0.0467, 0.0199, 0.8244], ["O", 0.5278, 0.5554, 0.8736], ["Y", 0.2054, 0.8632, 0.5752], ["O", 0.9736, 0.4299, 0.7308], ["Y", 0.7371, 0.7698, 0.6799], ["O", 0.8185, 0.24, 0.7646], ["O", 0.6967, 0.8985, 0.8842], ["Y", 0.1968, 0.1791, 0.5871], ["O", 0.0795, 0.9628, 0.8879], ["O", 0.8555, 0.6534, 0.5196], ["O", 0.3321, 0.4987, 0.8166], ["O", 0.3912, 0.9545, 0.8863], ["Y", 0.7128, 0.488, 0.4935], ["Y", 0.3018, 0.3301, 0.6606], ["O", 0.3261, 0.5815, 0.534], ["O", 0.1944, 0.0471, 0.9587], ["O", 0.6817, 0.0352, 0.7904], ["O", 0.8646, 0.9449, 0.6713], ["N", 0.5766, 0.751, 0.9477], ["O", 0.7642, 0.8429, 0.7454], ["O", 0.4385, 0.5942, 0.624], ["O", 0.1604, 0.6413, 0.4448], ["N", 0.5387, 0.7972, 0.6724], ["N", 0.6066, 0.5881, 0.5513], ["Y", 0.9889, 0.6586, 0.8365], ["Y", 0.4067, 0.6611, 0.8385], ["N", 0.0844, 0.1043, 0.4563], ["Y", 0.9427, 0.3268, 0.8877], ["Y", 0.5243, 0.0602, 0.7518], ["O", 0.6759, 0.2682, 0.4746], ["O", 0.8197, 0.6647, 0.8723], ["Y", 0.2387, 0.8769, 0.918], ["O", 0.5551, 0.8432, 0.5344], ["Y", 0.2671, 0.5001, 0.4752], ["Y", 0.3804, 0.1017, 0.844], ["Y", 0.2165, 0.544, 0.7497], ["O", 0.6793, 0.6067, 0.715], ["Y", 0.9892, 0.0532, 0.9365], ["Y", 0.1551, 0.5292, 0.5733], ["O", 0.9352, 0.678, 0.6857], ["Y", 0.2876, 0.6893, 0.6585], ["O", 0.457, 0.3241, 0.708], ["Y", 0.9836, 0.799, 0.6335], ["O", 0.7616, 0.1981, 0.6105], ["O", 0.7545, 0.3577, 0.8657], ["O", 0.2513, 0.2984, 0.4701], ["N", 0.4784, 0.4692, 0.4736], ["Y", 0.0384, 0.3077, 0.4919], ["Y", 0.7781, 0.4396, 0.7398], ["Y", 0.4438, 0.3902, 0.7699], ["Y", 0.8015, 0.582, 0.5775], ["N", 0.2288, 0.8815, 0.6854], ["O", 0.2965, 0.6915, 0.8948], ["Y", 0.5342, 0.5051, 0.68], ["N", 0.0304, 0.0554, 0.7447], ["O", 0.849, 0.165, 0.9115], ["Y", 0.7296, 0.8581, 0.8191], ["Y", 0.7472, 0.8292, 0.5194], ["N", 0.873, 0.8989, 0.9679], ["Y", 0.6821, 0.2273, 0.8166], ["O", 0.266, 0.3709, 0.5903], ["O", 0.286, 0.2399, 0.8768], ["O", 0.6348, 0.4108, 0.7897], ["N", 0.782, 0.0125, 0.5447], ["N", 0.1094, 0.8642, 0.514], ["Y", 0.1125, 0.0465, 0.6715], ["Y", 0.0223, 0.2567, 0.7616], ["Y", 0.7643, 0.7665, 0.9247], ["O", 0.0962, 0.4902, 0.5103], ["Y", 0.4734, 0.2586, 0.4767], ["O", 0.8565, 0.5944, 0.7917], ["N", 0.6467, 0.6558, 0.4545], ["Y", 0.2228, 0.8879, 0.7545], ["N", 0.067, 0.4924, 0.8709], ["N", 0.2981, 0.4561, 0.9534], ["N", 0.3627, 0.8328, 0.4549], ["O", 0.0284, 0.2315, 0.8322], ["O", 0.6449, 0.4571, 0.95], ["O", 0.3917, 0.8709, 0.5983], ["Y", 0.4158, 0.9644, 0.6559], ["Y", 0.9837, 0.0213, 0.5381], ["Y", 0.4566, 0.4537, 0.5735], ["O", 0.4734, 0.2324, 0.9499], ["O", 0.6366, 0.0847, 0.7006], ["O", 0.6472, 0.0912, 0.9731], ["O", 0.7067, 0.3855, 0.6805], ["N", 0.1245, 0.7124, 0.7769], ["O", 0.8737, 0.3831, 0.9663], ["Y", 0.9249, 0.3017, 0.6008], ["O", 0.5899, 0.7121, 0.8108], ["Y", 0.1619, 0.578, 0.9225], ["O", 0.9666, 0.4955, 0.6045], ["Y", 0.1957, 0.3694, 0.8371], ["Y", 0.2409, 0.983, 0.4829], ["Y", 0.2761, 0.2447, 0.941], ["Y", 0.4896, 0.5661, 0.9357], ["Y", 0.5338, 0.7328, 0.7427], ["O", 0.7923, 0.3893, 0.5487], ["O", 0.4615, 0.0541, 0.4788], ["O", 0.2836, 0.0468, 0.545], ["N", 0.2112, 0.5136, 0.6814], ["Y", 0.6706, 0.2599, 0.9201], ["O", 0.2032, 0.3476, 0.7711], ["O", 0.9256, 0.8551, 0.8153], ["Y", 0.5548, 0.978, 0.9188], ["N", 0.8753, 0.8564, 0.4576], ["O", 0.3739, 0.8889, 0.9752], ["O", 0.49, 0.3613, 0.6301], ["Y", 0.5496, 0.745, 0.6006], ["O", 0.5171, 0.2355, 0.5405], ["O", 0.5664, 0.0439, 0.6128], ["N", 0.4156, 0.5788, 0.7367], ["N", 0.8815, 0.3936, 0.4519], ["Y", 0.7598, 0.9958, 0.6136], ["O", 0.2325, 0.0124, 0.8106]]}, "definitions": "The barrier for holes is the channel's valence edge less the insulator's, and that for electrons is the insulator's conduction edge less the channel's. By our own rule, the glass's valence edge passes over one filled level for every 20 anions, which in oxides usually puts it 0.2 to 0.7 eV under the highest, and with nitrogen can put it further. Its conduction edge passes over up to as many empty levels that are spread over fewer than ten atoms.", "run_times": ["r²SCAN and HSE06 on the channel's crystal in our DFT code (8 atoms): 49 s on 16 vCPUs (AMD EPYC).", "melt, quench and vibrations of the glass with PET-MAD, 6 runs (99 atoms): 997 to 1,136 s each on 4 vCPUs (Intel Xeon).", "r²SCAN relaxation of the glass in our DFT code, 6 runs (99 atoms): 90 to 743 s each on 16 vCPUs (AMD EPYC).", "levels of the glass in our DFT code, once with HSE06 and twice with dielectric-dependent PBE0, 6 runs (99 atoms): 201 to 365 s each on 16 vCPUs (AMD EPYC).", "melt and quench of the insulator on the channel with PET-MAD, 10 runs (223 atoms): 643 to 2,545 s each on 16 vCPUs (AMD EPYC, Intel Xeon).", "r²SCAN relaxation of the stack in our DFT code, 10 runs (223 atoms): 251 to 680 s each on 16 vCPUs (AMD EPYC, Intel Xeon)."]}